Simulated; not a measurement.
{"formula": "Ba3Al2As4", "space_group": "C2/c", "property": "orbital make-up of the electronic states", "method": {"name": "r²SCAN+rVV10, with Löwdin's projections of the states", "program": "our DFT code", "known_error": "In our tests on 61 crystals, our DFT code and VASP agreed within 0.05 eV on a centre and 1 point on a share nine times in ten, but another choice of orbitals often changes a share by 10 to 60% of itself, and typically moves a centre by 0.1 eV, or by 0.3 for an early metal's d and 0.7 for a metal's p."}, "notes": ["Our DFT code projects the states on free atoms' orbitals, made orthogonal by Löwdin's method, and our own script averages over energy, so counts and shares are approximate.", "A shell's centre is the mean energy of the middle 80% of its filled states, over all its element's atoms, and its marks are the means around their 10% and 90% points. Its count includes its share of the bonds, so a formally empty shell has one too.", "Energies are from the valence-band top, and states are counted down to −17 eV. A shell may have gaps between its marks, so its centre is a mean and needn't be a level. Weight in a distant band can pull a mark far out, and the centre too.", "The shares of the highest filled and the lowest empty state are means over any states that are degenerate with them. Those within 0.3 eV can differ, since a flatter band nearby can outweigh that state.", "The rest of the states lies in shells that aren't named, such as most elements' outer s, or in no orbital, as between the atoms. Most metals' empty p shells aren't projected on, so their neighbours' counts and shares take in part of that weight.", "The empty d shell of Ba is projected on for the shares, and not for the counts.", "The d shell of Ba is wide enough to take in part of the neighbours' states, so its weight in the filled states can be too high.", "These states are calculated without spin–orbit coupling, which would split Ba 5p.", "The remaining notes are on the crystal's structure and ground state.", "The gap in r²SCAN+rVV10 is typically 20 to 30% too narrow, by our tests."], "caution": "The crystal's structure or ground state is in some doubt; see the notes after the results.", "structure": {"cell": {"a": 13.924, "b": 10.75, "c": 7.174, "beta": 94.4}, "sites": [["Ba", "4e", 0, 0.1002, 0.25], ["Ba", "8f", 0.1282, 0.3713, 0.5705], ["Al", "8f", 0.2057, 0.1231, 0.9334], ["As", "8f", 0.1196, 0.3164, 0.0289], ["As", "8f", 0.1665, 0.0735, 0.5972]], "relaxed_in": "r²SCAN+rVV10", "starting_structure": "a calculated one from the Alexandria database"}, "values": {"filled_shells": {"Ba 5p": {"electrons_per_atom": 6.0, "centre_eV": -13.31, "lower_mark_eV": -13.7, "upper_mark_eV": -12.3}, "Al 3p": {"electrons_per_atom": 1.9, "centre_eV": null, "lower_mark_eV": null, "upper_mark_eV": -1.5}, "As 4s": {"electrons_per_atom": 1.6, "centre_eV": -9.97, "lower_mark_eV": -11.4, "upper_mark_eV": -6.6}, "As 4p": {"electrons_per_atom": 4.5, "centre_eV": -1.77, "lower_mark_eV": -4.3, "upper_mark_eV": -0.5}}, "shares_within_0.3_eV_of_the_valence_band_top_percent": {"As 4p": 86, "Ba 5d": 7, "Al 3p": 2, "As 4s": 1, "the rest": 4}, "shares_within_0.3_eV_of_the_conduction_band_bottom_percent": {"Ba 5d": 74, "Al 3p": 7, "As 4p": 7, "As 4s": 2, "the rest": 9}, "shares_of_the_highest_filled_state_percent": {"As 4p": 91, "Ba 5d": 3, "Al 3p": 2, "As 4s": 1, "the rest": 3}, "shares_of_the_lowest_empty_state_percent": {"Ba 5d": 81, "Al 3p": 7, "As 4p": 4, "As 4s": 2, "the rest": 6}}, "ground_state": {"method": "r²SCAN+rVV10", "program": "our DFT code", "energy_above_hull_meV_per_atom": 10, "magnetic_order": "none"}, "notes_on_the_results": {"notes": ["Part of Al 3p lies far down, among the s bands, which pull its lower mark down to −10.9 eV, and can pull its centre too, which comes out at −4.73 eV, so neither is given as a value.", "The highest energy at which Ba 5p holds most of the states is −12.82 eV, and the next band begins 1.55 eV above that.", "The remaining notes are on the crystal's structure and ground state.", "The crystal lies 10 meV per atom above another structure of this formula, one from the Materials Project in space group Pnma."]}, "run_times": {"this_property": ["Our DFT code, r²SCAN+rVV10 single point with density of states, 2 runs (18 atoms, 36 k-points, 392-point k-mesh for the density of states): 53 to 67 s each on 16 vCPUs (AMD EPYC).", "Of these, the runs added for the analysis of the shells (methods run: r²SCAN+rVV10) used 14 vCPU-minutes.", "Of these, the runs added for the analysis of the band edges (methods run: r²SCAN+rVV10) used 18 vCPU-minutes.", "A calculation may also rest on runs that weren't added for it."]}}